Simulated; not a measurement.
{"formula": "AlSnS2", "space_group": "C2/c", "property": "Bader charges", "method": {"name": "r²SCAN+rVV10, with Bader's analysis of the density", "program": "our DFT code", "known_error": "In our tests on over 100 crystals, our DFT code's and VASP's mean charges of an element differed by 0.01 e in the median, and by about 0.3 e at most, in perchlorates, where our DFT code's match a calculation with all the electrons."}, "notes": ["Sites are numbered by element in the order of the structure's list, and are given only where an element's atoms differ by 0.05 e or more.", "A Bader charge is not an oxidation state: in a salt it's usually smaller, and in an alloy it also counts how the atoms share the space.", "Our own script averages the atoms' charges, and gives any maximum of the density on a bond between two like atoms of a non-metal or metalloid to those atoms.", "The values leave out spin–orbit coupling."], "caution": "The crystal's structure or ground state is in some doubt; see the notes after the results.", "structure": {"cell": {"a": 10.112, "b": 10.195, "c": 15.135, "beta": 89.21}, "sites": [["Al", "8f", 0.1169, 0.2461, 0.1624], ["Al", "8f", 0.123, 0.0075, 0.8267], ["Sn", "8f", 0.072, 0.4269, 0.5625], ["Sn", "8f", 0.231, 0.3015, 0.3813], ["S", "4e", 0, 0.3808, 0.25], ["S", "4e", 0, 0.8548, 0.25], ["S", "8f", 0.0266, 0.136, 0.4232], ["S", "8f", 0.2436, 0.3821, 0.0781], ["S", "8f", 0.2465, 0.3815, 0.7608]], "relaxed_in": "r²SCAN+rVV10", "starting_structure": "a calculated one from the Alexandria database"}, "values": {"mean_charges_e": {"Al": 2.34, "Sn": 0.56, "S": -1.45}, "charges_of_unlike_sites_e": {"Sn1": 0.34, "Sn2": 0.77, "S1": -1.49, "S2": -1.51, "S3": -1.44, "S4": -1.4, "S5": -1.46}, "mean_basin_volumes_Å3": {"Al": 5.1, "Sn": 30.0, "S": 31.2}}, "ground_state": {"method": "r²SCAN+rVV10", "program": "our DFT code", "energy_above_hull_meV_per_atom": 104, "magnetic_order": "none"}, "notes_on_the_results": {"notes": ["The remaining notes are on the crystal's structure and ground state.", "Started from a learned potential's guess instead, DFT relaxes the crystal into another form, with space group C2/c and 24.64 Å³ per atom, which is 26 meV per atom lower, and which the energy above the hull doesn't count.", "In r²SCAN+rVV10, a gap as narrow as this crystal's is often half the real one, or less."]}, "run_times": {"this_property": ["Our DFT code, r²SCAN+rVV10 single point with Bader charges (32 atoms, 48 k-points): 34 s on 16 vCPUs (Intel Xeon)."]}}